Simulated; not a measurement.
{"formula": "AgGa2AsSe2", "space_group": "I-4m2", "property": "Seebeck coefficient against doping and temperature", "of": {"carriers": "electrons"}, "method": {"name": "Boltzmann equation at a constant relaxation time, on r²SCAN's bands with spin–orbit coupling and without rVV10", "program": "The DFT code and BoltzTraP2 26.3.1", "known_error": "In our tests on 18 doped crystals with gaps under 1 eV in r²SCAN, it missed 76 measured coefficients by 24 μV/K in the median, and nine in ten by under 100. Our checks add no k-points between the lines that a note describes, so a value can occasionally be off by several times what they show, above all where many bands cross near an edge, as in a supercell."}, "notes": ["The undoped values hang on the gap, and the coefficient above all on the assumption that electrons and holes have the same relaxation time. At 300 K they hold only for a perfect crystal, since a real one's defects can outnumber so few carriers.", "Each mass is that of one parabolic band with as many electrons and the same conductivity or Seebeck coefficient. Those are of the electrons alone, and count the undoped crystal's own among them.", "The values without an axis are for grains of all orientations side by side.", "While one sign of carrier conducts, the coefficient depends on how the relaxation time changes with energy, and not on its length. The second set of values has scattering in proportion to the density of states, which in doped crystals missed measurements by more, nearly always falling short, and sometimes had the wrong sign.", "Doping only moves the Fermi level in the static crystal's bands, which is crude at 10²¹ per cm³. Phonon drag and polarons are left out, and whether the crystal can be so doped or so heated isn't calculated.", "The remaining notes are on the crystal's structure and ground state.", "r²SCAN+rVV10 puts Cu's and Ag's filled d levels too high, so such a compound's gap is typically 0.6 to 1.1 eV too narrow, and can close."], "caution": "Some of these results are doubtful; see the notes after them.", "structure": {"cell": {"a": 3.963, "c": 18.236}, "sites": [["Ag", "2a", 0, 0, 0], ["Ga", "4e", 0, 0, 0.3273], ["As", "2c", 0, 0.5, 0.25], ["Se", "4f", 0, 0.5, 0.5946]], "relaxed_in": "r²SCAN+rVV10", "starting_structure": "a calculated one, made by putting other elements into a structure from the Materials Project or the Crystallography Open Database and relaxing it with the learned potential PET-OMat"}, "values": {"net_doping_per_cm3": [1e+18, 1e+19, 1e+20, 1e+21], "seebeck_coefficient_microvolt_per_K": {"300 K": [-172, -58, null, null], "600 K": [-243, -112, null, null], "900 K": [-169, -153, -81, null]}, "seebeck_coefficient_with_scattering_by_density_of_states_microvolt_per_K": {"300 K": [-116, -17, null, null], "600 K": [-186, -48, null, null], "900 K": [-157, -79, 6, null]}, "seebeck_coefficient_by_axis_microvolt_per_K": {"a": {"300 K": [-171, -57, null, null], "600 K": [-242, -111, null, null], "900 K": [-166, -152, -81, null]}, "c": {"300 K": [-177, -61, null, null], "600 K": [-247, -117, null, null], "900 K": [-180, -158, -79, null]}}, "conductivity_over_relaxation_time_1e18_per_ohm_m_s": {"300 K": [0.33, 2.4, null, null], "600 K": [0.31, 2.2, null, null], "900 K": [0.79, 2.1, 12, null]}, "conductivity_over_relaxation_time_by_axis_1e18_per_ohm_m_s": {"a": {"300 K": [0.39, 2.8, null, null], "600 K": [0.37, 2.6, null, null], "900 K": [0.91, 2.4, 13, null]}, "c": {"300 K": [0.21, 1.6, null, null], "600 K": [0.21, 1.5, null, null], "900 K": [0.54, 1.5, 8.5, null]}}, "undoped_seebeck_coefficient_microvolt_per_K": {"300 K": -454, "600 K": -229, "900 K": -156}, "undoped_seebeck_coefficient_with_scattering_by_density_of_states_microvolt_per_K": {"300 K": -569, "600 K": -268, "900 K": -169}, "undoped_seebeck_coefficient_by_axis_microvolt_per_K": {"a": {"300 K": -463, "600 K": -232, "900 K": -152}, "c": {"300 K": -421, "600 K": -218, "900 K": -167}}, "undoped_conductivity_over_relaxation_time_1e18_per_ohm_m_s": {"300 K": 0.0014, "600 K": 0.12, "900 K": 0.69}, "undoped_conductivity_over_relaxation_time_by_axis_1e18_per_ohm_m_s": {"a": {"300 K": 0.0016, "600 K": 0.15, "900 K": 0.8}, "c": {"300 K": 0.00089, "600 K": 0.084, "900 K": 0.47}}, "undoped_carriers_of_each_sign_per_cm3": {"300 K": 3400000000000000.0, "600 K": 3.9e+17, "900 K": 2.7e+18}, "fermi_level_above_the_conduction_band_bottom_eV": {"300 K": [0.03, 0.18, null, null], "600 K": [-0.01, 0.16, null, null], "900 K": [0.01, 0.13, 0.5, null]}, "conductivity_mass_in_electron_masses": {"300 K": [0.085, 0.12, null, null], "600 K": [0.1, 0.13, null, null], "900 K": [0.13, 0.14, 0.24, null]}, "seebeck_mass_in_electron_masses": {"300 K": [0.075, 0.091, null, null], "600 K": [0.084, 0.096, null, null], "900 K": [0.097, 0.11, 0.2, null]}, "highest_power_factor_over_relaxation_time_1e10_W_per_m_K2_s": {"300 K": 1.0, "600 K": 2.8, "900 K": 7.7}, "doping_at_that_power_factor_per_cm3": {"300 K": 2e+18, "600 K": 8e+18, "900 K": 1e+20}, "seebeck_coefficient_at_that_power_factor_microvolt_per_K": {"300 K": -137, "600 K": -126, "900 K": -81}, "with_a_coefficient_of_at_least_100_microvolt_per_K": {"highest_power_factor_over_relaxation_time_1e10_W_per_m_K2_s": {"900 K": 5.7}, "doping_at_that_power_factor_per_cm3": {"900 K": 4e+19}, "seebeck_coefficient_at_that_power_factor_microvolt_per_K": {"900 K": -101}}, "gap_of_these_bands_eV": 0.33}, "ground_state": {"method": "r²SCAN+rVV10", "program": "dft", "energy_above_hull_meV_per_atom": 24, "magnetic_order": "none"}, "notes_on_the_results": {"notes": ["The undoped crystal's own electrons and holes change the coefficient by 10 μV/K or more up to 10¹⁸ per cm³ at 600 K and up to 10¹⁸ at 900 K, and the second set's often at heavier doping and lower temperature too. Those values hang on the gap, and on giving electrons and holes the same relaxation time. r²SCAN usually makes a gap too narrow. HSE06 gives these bands a gap of 0.84 eV.", "The bands have a gap of 0.33 eV, against a gap of 0.40 eV without spin–orbit coupling.", "Within 0.3 eV of their bottom, the conduction bands have minima at Γ (one valley).", "The sums count the calculated bands' states within 1.2 eV of the band edges, with BoltzTraP2's limit on the Fermi function's argument (fd._FD_XMAX) set to 60. For the second set, our script finds the mean squared velocity at each energy in bins of 0.005 meV, on up to eight randomly shifted k-meshes.", "BoltzTraP2 interpolated the bands from 676 k-points that symmetry leaves distinct, and misses further points near the edges by about 1 meV. The crystal's lattice planes lie up to 9.1 Å apart, so each k-point near a band edge was put on a line of 16 across the zone, at right angles to those planes. As a check, the sums were repeated with lines of half as many, and with a Fourier series that is smoother from one line to the next, each time with other random shifts. That changes the given tables of Seebeck coefficients and conductivities by 1% or less, with a coefficient's size taken as at least 86 μV/K and at most 500.", "A null Seebeck coefficient at one doping is where the Fermi level would lie over 0.5 eV beyond the gap, which wasn't calculated.", "The highest power factor is sought among the dopings of 10¹⁷ to 10²¹ per cm³ that give the coefficient the carriers' own sign, and leave the Fermi level within 0.5 eV of the gap. At 900 K it is still rising at one of those limits. At 900 K its coefficient is under 100 μV/K in size, so the carriers' own conduction of heat would leave a poor thermoelectric."]}, "run_times": {"this_property": ["r²SCAN single point, 2 runs (6 atoms): 11 s (256 k-points) and 16 s (64 k-points) on 4 vCPUs.", "r²SCAN single point with band energies, 3 runs (6 atoms, 243 k-points): from 9 s (bands at 3 k-points) to 15 s (bands at 87 k-points) on 4 vCPUs (Intel Xeon 6975P-C), summing to 33 s.", "r²SCAN+SOC single point with band energies, 7 runs (6 atoms, 128 k-points): from 30 s (bands at 32 k-points) to 2.7 min (bands at 171 k-points) on 4 vCPUs (Intel Xeon), summing to 10 min.", "BoltzTraP2, band interpolation and Boltzmann transport, 3 runs (6 atoms, 8 bands): from 21 s to 27 s (both of those: 676 irreducible k-points) on 4 vCPUs (AMD EPYC), summing to 70 s.", "BoltzTraP2, band interpolation and search for valleys (6 atoms, 8 bands, 167 irreducible k-points): 13 s on 4 vCPUs (AMD EPYC).", "Together these used 50 vCPU-minutes."]}}